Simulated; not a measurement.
{"formula": "YMg5Sn6", "space_group": "C2/m", "property": "Mössbauer parameters", "of": {"nucleus": "119Sn"}, "method": {"name": "r²SCAN", "program": "dft", "known_error": "In our tests its isomer shifts missed 27 measured ones by 0.12 mm/s on average, and its splittings were typically a quarter off, and too large for tin(II)."}, "notes": ["The parameters are for atoms at rest. Velocities are for the γ ray of 23.87 keV. The splitting has the sign of eQVzz, for the excited level's tabulated quadrupole moment Q of −132 mb (Stone, IAEA, INDC(NDS)-0833, 2021). A site's number counts its element's sites in the structure's order.", "The isomer shift is against CaSnO₃ or SnO₂, from the density at the nucleus by a straight line that is fitted to the measured shifts of 27 sites. How well it ranks similar crystals hasn't been tested.", "Spin–orbit coupling is left out, which can move the gradients at and beside Sn. In our tests it moved some heavy elements' by next to nothing, and Bi's in Bi₂Se₃ by over half.", "The remaining notes are on the crystal's structure and ground state.", "r²SCAN puts grey tin, the reference for Sn, about 0.1 eV per atom too far below white tin, the metal (against the real difference in Mehl et al., arXiv:2010.07168). So a metal's formation energy can be about 0.1 eV too high for each Sn atom, as our fit to measured intermetallics also finds, with a wide scatter. That changes its energy above the hull only where elemental Sn is a competing phase."], "structure": {"cell": {"a": 9.316, "b": 10.479, "c": 6.216, "beta": 102.15}, "sites": [["Y", "2a", 0, 0, 0], ["Mg", "2d", 0, 0.5, 0.5], ["Mg", "4g", 0, 0.3371, 0], ["Mg", "4h", 0, 0.1642, 0.5], ["Sn", "4i", 0.2548, 0, 0.742], ["Sn", "8j", 0.2447, 0.328, 0.7334]], "relaxed_in": "r²SCAN", "starting_structure": "a calculated one from the Alexandria database"}, "values": {"sites": {"Sn1": {"isomer_shift_mm_per_s": 2.34, "quadrupole_splitting_mm_per_s": 1.96, "Vzz_1e21_V_per_m2": -23.5, "asymmetry": 0.15, "Vzz_axis": "along a"}, "Sn2": {"isomer_shift_mm_per_s": 2.35, "quadrupole_splitting_mm_per_s": 2.1, "Vzz_1e21_V_per_m2": -25.0, "asymmetry": 0.3, "Vzz_axis": "at 33° to its shortest bond (to Mg)"}}, "mean_isomer_shift_mm_per_s": 2.35}, "ground_state": {"method": "r²SCAN", "program": "dft", "energy_above_hull_meV_per_atom": 147, "magnetic_order": "none"}, "notes_on_the_results": {"notes": ["By Löwdin's projections, Sn1's valence shell holds 1.69 s and 3.29 p electrons, of which the p orbital along the axis of Vzz holds 1.41 electrons, and the two across it 0.94 each on average; Sn2's valence shell holds 1.70 s and 3.27 p electrons, of which the p orbital along the axis of Vzz holds 1.43 electrons, and the two across it 0.92 each on average. These counts move charge from anions to cations, so they compare only between sites with like neighbours, and to about 0.03 electron. In our tests such counts followed large changes of a gradient, but not always those of about 10%. In a few test crystals an s electron was worth about +3.6 mm/s of shift, and a p electron −0.4."]}, "run_times": {"this_property": ["r²SCAN single point with electric field gradients, 2 runs (12 atoms): 11 s (288 k-points) and 19 s (640 k-points) on 16 vCPUs (AMD EPYC).", "r²SCAN single point (12 atoms, 288 k-points): 19 s on 16 vCPUs (AMD EPYC).", "Together these used 13 vCPU-minutes."]}}